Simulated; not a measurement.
{"title": "HF breaking its H–F bond, on bare TiN(111), ending in Ti", "sort": "an etchant's dissociation", "process": "chemical etching, by neutral molecules or atoms in a vacuum, with no ions, light or solvent", "equation": "the surface + HF(g) → F (on 3 Ti) + H (on 3 Ti)", "notation": "A star marks an atom that is bound to the rest of the solid, a dot a dangling bond, and (g) one molecule or atom in the gas.", "surface": "bare TiN(111), ending in Ti.", "molecules": ["HF, hydrogen fluoride"], "series": [{"series": "A molecule breaks one of its bonds on a bare surface (the surface: bare TiN(111), ending in Ti)", "what_changes": "the etchant", "here": "HF"}, {"series": "A molecule breaks one of its bonds on a bare surface (the etchant: HF)", "what_changes": "the surface and its site", "here": "bare TiN(111), ending in Ti"}], "method": {"slab": "The slab was cut from the bulk crystal, with 7 atomic layers, of which 4 are Ti. The lowest 3 are held at the bulk's places. A held layer of O covers its back. For this record DFT relaxed all but the 48 held atoms of the slab's 96 (Ti₄₈N₃₆O₁₂), in a periodic cell of 10.35 by 10.35 Å at 120° (0.93 nm²) that is 25 Å high.", "dft": "Plane-wave PAW DFT, with a cutoff of 570 eV (around which the plane waves fade out), a 3×3 mesh of k-points shifted from Γ by 0.5 and 0.5 of a step, Gaussian smearing of 0.2 eV and a dipole correction. Each gas is one molecule in a box, at the same cutoff. Structures were converged on r²SCAN+rVV10's own forces, to 0.03 eV/Å unless a doubt says otherwise, by our optimiser, in which a learned potential only chooses the next point. Each energy is then a single point with a search for lower electronic states, magnetic ones included. The values in rev-vdW-DF2 and RPBE are such single points on r²SCAN+rVV10's structures, and not those methods' own minima or saddles. RPBE has no dispersion term, so can put a state that dispersion binds, as it does a large adsorbed molecule, far too high.", "search": "Paths were searched with the potential PET-MAD (PET-MAD-S 1.6, learned from r²SCAN without spin), with D3(BJ) added. From 1 choice of reacting atoms it relaxed 80 poses with the bonds half made, tried to climb from 6 of them to saddles, and drove the bonds from 10 other starts, and found 10 paths, repeats included. One of the lowest paths was then tried in DFT. Each saddle has a negative curvature in DFT, and was followed down on both sides. A lower path, or another reaction altogether, may exist. Any barrier between the gas and the path's start wasn't searched for in DFT. Beside those counts, a second search from 27 new starts, with another learned potential, offered DFT no further path. The lowest product was sought from poses of the whole gas, and then by 362 relaxations in another learned potential, with the fragments set down at random sites or as in like cases' products. DFT relaxed 2 of the forms that those searches gave. The times that are listed leave out those searches' runs on the potentials.", "zero_point_terms": "They are harmonic, from the vibrations of 9 atoms at and around the reacting bonds, with all the others held.", "warnings": "The optimiser's points go through the program's interface for dynamics, which can warn of a trajectory's energy whenever the search jumps to an unrelated structure. A real change of electronic state at a given structure shows against its single point, and is then listed as a doubt."}, "known_errors": ["This sort of step hasn't been checked against measurements. Where 17 saddles from the same search were set against experiments, mostly for small molecules on silicon and metals, r²SCAN+rVV10's energy from the gas was off by 0.38 eV on average (70% of their mean size), and too low in 16. In a related check of 14 measured bonds of H, O, Cl and I atoms to metals, r²SCAN+rVV10 overbound by a mean 12% (28% in the four with a halogen), where RPBE erred by 5%.", "In a random 44 steps with a whole barrier, a harder search from another seed moved that by a mean 0.04 eV (3%), and lowered no highest saddle by over 0.05 eV, but in two it found only a barrier 0.3 or 0.5 eV (5 or 48%) higher. Of eight with a partial or stray path, it lowered one by 1.05 eV (75% of those barriers' mean). Of 11 with no barrier, it gave a saddle in one. ", "Energies are electronic ones, extrapolated to no smearing, with no zero-point, thermal or entropy terms and no spin–orbit coupling. They hold for this slab and coverage, and the slab's size wasn't varied for this case."], "doubts": ["Some of these results are doubtful; see the notes after them."], "reacting_bonds": {"mechanism_searched": "One H–F bond parts. The halves were drawn towards open atoms of the surface, but are free to end anywhere, or to part further.", "site_and_mechanism": "with F drawn to Ti and H to Ti", "bonds_to_break": ["F97–H98"], "pairs_that_the_search_drew_together": ["Ti73–F97", "Ti74–H98"]}, "outcome": "One saddle was found on the path. The lowest product found is another form of F (on 3 Ti) + H (on 3 Ti).", "values": [{"quantity": "barrier", "definition": "The energy of the saddle less that of the path's start.", "eV": {"r²SCAN+rVV10": 0.01, "rev-vdW-DF2": 0.0, "RPBE": 0.02}, "agreement": "The slab's 2 methods with dispersion span 0.01 eV.", "zero_point_term_to_add_eV": {"r²SCAN+rVV10": -0.07}}, {"quantity": "saddle's energy from the gas", "definition": "The energy of the saddle less that of the reactants apart. It's negative where the saddle lies below the gas's level.", "eV": {"r²SCAN+rVV10": -0.55, "rev-vdW-DF2": -0.47, "RPBE": -0.17}, "agreement": "The slab's 2 methods with dispersion agree on the sign, and span 0.08 eV, or 15% of r²SCAN+rVV10's value. RPBE, without dispersion, has the same sign as r²SCAN+rVV10.", "zero_point_term_to_add_eV": {"r²SCAN+rVV10": -0.09}}, {"quantity": "reverse barrier", "definition": "The energy of the saddle less that of the path's end.", "eV": {"r²SCAN+rVV10": 3.23, "rev-vdW-DF2": 3.15, "RPBE": 2.89}, "agreement": "The slab's 2 methods with dispersion span 0.08 eV, or 2% of r²SCAN+rVV10's value.", "zero_point_term_to_add_eV": {"r²SCAN+rVV10": -0.06}}, {"quantity": "adsorption energy", "definition": "The energy of the path's start less that of the reactants apart. It's negative where the gas binds, before it reacts. Only places near the reacting sites were searched.", "eV": {"r²SCAN+rVV10": -0.56, "rev-vdW-DF2": -0.47, "RPBE": -0.19}, "agreement": "The slab's 2 methods with dispersion agree on the sign, and span 0.09 eV, or 16% of r²SCAN+rVV10's value. RPBE, without dispersion, has the same sign as r²SCAN+rVV10.", "zero_point_term_to_add_eV": {"r²SCAN+rVV10": -0.01}}, {"quantity": "reaction energy", "definition": "The energy of the path's end less that of the reactants apart. It's negative where the step releases energy. The product is the minimum in which this path ends, and may not be the lowest.", "eV": {"r²SCAN+rVV10": -3.79, "rev-vdW-DF2": -3.62, "RPBE": -3.06}, "agreement": "The slab's 2 methods with dispersion agree on the sign, and span 0.17 eV, or 4% of r²SCAN+rVV10's value. RPBE, without dispersion, has the same sign as r²SCAN+rVV10.", "zero_point_term_to_add_eV": {"r²SCAN+rVV10": -0.03}}, {"quantity": "reaction energy to the lowest product found", "definition": "The energy of the same bond's splitting, to the lowest product of a separate search over sites and conformers, which a learned potential proposed and DFT relaxed. No path to that product was calculated. This case's series take this value. In it F97 is bonded to Ti73, Ti83 and Ti74; H98 is bonded to Ti81, Ti74 and Ti77.", "eV": {"r²SCAN+rVV10": -4.15, "rev-vdW-DF2": -4.0, "RPBE": -3.34}, "agreement": "The slab's 2 methods with dispersion agree on the sign, and span 0.15 eV, or 4% of r²SCAN+rVV10's value. RPBE, without dispersion, has the same sign as r²SCAN+rVV10."}], "rate_constants": {"about": "log₁₀ of rates in s⁻¹ over one saddle at one site, by harmonic transition-state theory. Each takes its method's energies, and r²SCAN+rVV10's quantum vibrations of the atoms that the zero-point terms cover, with those under 50 cm⁻¹ raised to that. The spread is that of the methods with dispersion. It isn't the whole error, since tunnelling, other paths, anharmonic motion and the other atoms' entropy are left out. None is given where a barrier is too low for the theory, or from a molecule that the method binds by under 3kT. They haven't been checked against measurements, and aren't rates of growth or etching.", "tables": [{"of": "Backwards from the path's end over the saddle.", "rates": [{"celsius": 25, "log10_per_second": {"r²SCAN+rVV10": -40.3, "rev-vdW-DF2": -38.9, "RPBE": -34.6}, "spread_in_decades": 1.4}, {"celsius": 250, "log10_per_second": {"r²SCAN+rVV10": -16.9, "rev-vdW-DF2": -16.1, "RPBE": -13.6}, "spread_in_decades": 0.8}, {"celsius": 600, "log10_per_second": {"r²SCAN+rVV10": -4.5, "rev-vdW-DF2": -4.0, "RPBE": -2.5}, "spread_in_decades": 0.5}]}]}, "notes": ["In the potential, 10 of the 10 paths that were found reached the product with no saddle.", "rev-vdW-DF2's values are less sure, since the program warned of the path's start, the saddle and the path's end (unconfirmed state).", "RPBE's values are less sure, since the program warned of the path's start, the saddle and the path's end (unconfirmed state)."], "states": {"about": "All of these are r²SCAN+rVV10's, unless a key names another method. An atom's number is its place in the cell, and a bonded neighbour is any atom within about 1.3 times the sum of the covalent radii, which at a saddle can be a mere contact. Energies count from the surface before the step, with any arriving gas far away. An imaginary wavenumber is from DFT's curvature along a direction that the optimiser's model gave, so its size is a lower limit. Stiff vibrations are the harmonic ones above 1300 cm⁻¹, of the atoms around the reacting bonds alone. Atoms' moments are Hirshfeld's. Where a molecule has no bound empty level, its LUMO is a state of its box. A d band's centre is taken from 10 eV below the Fermi level to 5 eV above. The dipole is the whole cell's, and is positive where its positive end is on top.", "in_order": [{"state": "the surface before the step", "is": "a minimum", "bonded_neighbours_Å": {"Ti73": "N70 2.06, N72 2.06, N61 2.06", "Ti74": "N71 2.06, N62 2.06, N61 2.06"}, "bader_charges_e": {"Ti73": 1.04, "Ti74": 1.04}, "moments_muB": {"cell": 9.3, "Ti73": 0.79, "Ti74": 0.79}, "work_function_eV": 4.57, "d_band_centres_from_the_fermi_level_eV": {"Ti73": 0.89, "Ti74": 0.89}, "cell's_moment_by_method_muB": {"r²SCAN+rVV10": 9.3, "rev-vdW-DF2": 7.4, "RPBE": 8.1}, "dipole_e_Å": 0.73}, {"state": "the arriving gas", "is": "a molecule of HF", "lengths_Å": {"F97–H98": 0.92}, "stiff_vibrations_per_cm": [4095], "bonded_neighbours_Å": {"F97": "H98 0.92", "H98": "F97 0.92"}, "bader_charges_e": {"F97": -0.72, "H98": 0.72}, "homo_lumo_gap_eV": {"r²SCAN+rVV10": 9.73}}, {"state": "the path's start", "is": "a minimum", "energy_eV": -0.56, "lengths_Å": {"F97–H98": 1.0, "Ti73–F97": 3.57, "Ti74–H98": 2.24}, "stiff_vibrations_per_cm": [2454], "bonded_neighbours_Å": {"Ti73": "N61 2.05, N72 2.05, N70 2.06", "Ti74": "N62 2.09, N71 2.09, N61 2.09, F97 2.19", "F97": "H98 1.00, Ti74 2.19", "H98": "F97 1.00"}, "bader_charges_e": {"Ti73": 1.04, "Ti74": 1.24, "F97": -0.79, "H98": 0.49, "sum over the atoms from the gas": -0.3}, "moments_muB": {"cell": 9.17, "Ti73": 0.63, "Ti74": 0.71, "F97": 0.06, "H98": 0.0}, "work_function_eV": 4.55, "dipole_e_Å": 0.74, "other_bonds_since_the_reactants": "Ti74–F97 formed"}, {"state": "the saddle", "is": "a saddle", "energy_eV": -0.55, "lengths_Å": {"F97–H98": 1.08, "Ti73–F97": 3.48, "Ti74–H98": 2.12}, "imaginary_wavenumber_per_cm": 439, "stiff_vibrations_per_cm": [1539], "bonded_neighbours_Å": {"Ti73": "N61 2.05, N72 2.06, N70 2.07", "Ti74": "N62 2.09, N61 2.09, N71 2.09, F97 2.12", "F97": "H98 1.08, Ti74 2.12", "H98": "F97 1.08"}, "bader_charges_e": {"Ti73": 1.09, "Ti74": 1.3, "F97": -0.76, "H98": 0.21, "sum over the atoms from the gas": -0.54}, "moments_muB": {"cell": 9.17, "Ti73": 0.63, "Ti74": 0.67, "F97": 0.06, "H98": 0.0}, "work_function_eV": 4.62, "dipole_e_Å": 0.7}, {"state": "the path's end", "is": "a minimum", "energy_eV": -3.79, "lengths_Å": {"F97–H98": 2.99, "Ti73–F97": 4.69, "Ti74–H98": 2.05}, "bonded_neighbours_Å": {"Ti73": "H98 2.03, N61 2.05, N70 2.08, N72 2.08", "Ti74": "H98 2.05, N62 2.10, N61 2.10, N71 2.11, F97 2.15", "F97": "Ti81 2.12, Ti78 2.13, Ti74 2.15", "H98": "Ti77 2.02, Ti73 2.03, Ti74 2.05"}, "bader_charges_e": {"Ti73": 1.2, "Ti74": 1.35, "F97": -0.81, "H98": -0.64, "sum over the atoms from the gas": -1.45}, "moments_muB": {"cell": 7.22, "Ti73": 0.38, "Ti74": 0.26, "F97": 0.05, "H98": 0.02}, "work_function_eV": 4.5, "dipole_e_Å": 0.76, "other_bonds_since_the_reactants": "Ti73–H98, Ti74–F97, Ti77–H98, Ti78–F97 and Ti81–F97 formed"}]}, "structures": {"about": "Positions in Å of the reacting groups and the atoms that hold them, with the vacuum along +z. The minima and saddles are r²SCAN+rVV10's. The slab is periodic in its plane, so two bonded atoms may be printed a cell apart.", "the path's start": "N61 -3.45 8.96 13.06; N62 -3.45 11.94 13.10; N70 -6.04 7.47 13.08; N71 -6.03 10.45 13.10; N72 -3.45 5.97 13.08; Ti73 -4.29 7.48 14.19; Ti74 -4.30 10.44 14.27; Ti77 -1.74 8.95 14.19; Ti78 -4.31 13.45 14.20; Ti81 -1.71 11.95 14.20; F97 -4.17 10.24 16.44; H98 -3.72 9.39 16.17", "the saddle": "N61 -3.45 8.96 13.05; N62 -3.45 11.94 13.10; N70 -6.03 7.47 13.08; N71 -6.03 10.45 13.10; N72 -3.45 5.97 13.08; Ti73 -4.29 7.48 14.19; Ti74 -4.30 10.43 14.27; Ti77 -1.75 8.95 14.20; Ti78 -4.31 13.46 14.20; Ti81 -1.71 11.96 14.21; F97 -4.16 10.19 16.37; H98 -3.64 9.34 15.96", "the path's end": "N61 -3.45 8.97 13.02; N62 -3.45 11.94 13.02; N70 -6.03 7.48 13.09; N71 -6.03 10.46 13.09; N72 -3.45 5.98 13.10; Ti73 -4.28 7.53 14.22; Ti74 -4.27 10.45 14.25; Ti77 -1.76 8.95 14.21; Ti78 -4.29 13.39 14.25; Ti81 -1.76 11.94 14.24; F97 -3.43 11.95 15.55; H98 -3.41 8.96 15.37"}, "notes_on_the_results": {"doubts": ["This slab's lowest state is magnetic in r²SCAN+rVV10, and more weakly so in RPBE, which wasn't checked against a measurement.", "The program warned of the electronic state or energy of the lowest product (unconfirmed state).", "The program warned of the lowest product in rev-vdW-DF2 (unconfirmed state).", "The program warned of the lowest product in RPBE (unconfirmed state).", "The program warned of the electronic state or energy of the path's start (unconfirmed state).", "The program warned of the electronic state or energy of the saddle (unconfirmed state).", "The program warned of the electronic state or energy of the path's end (unconfirmed state)."]}, "run_times": ["search for the step's paths with the learned potential PET-MAD and D3(BJ) (98 atoms): 412 s on 16 vCPUs (AMD EPYC).", "starts for a second search with the learned potential PET-MAD and D3(BJ) (98 atoms): 202 s on 8 vCPUs (AMD EPYC).", "searches for saddles and their ends with a learned potential, and not DFT (98 atoms): 31 s on one shared H100.", "r²SCAN+rVV10 relaxation, with the learned potential PET-MAD choosing the steps, 3 runs (96 to 98 atoms): 2,002 to 8,143 s each on 16 vCPUs (AMD EPYC 9755, Intel Xeon).", "r²SCAN+rVV10 single point, with a search for lower electronic states, 6 runs (96 to 98 atoms): 2,132 to 5,511 s each on 16 vCPUs (AMD EPYC, AMD EPYC 9755, Intel Xeon).", "r²SCAN+rVV10 relaxation of a molecule in the DFT code, with the learned potential PET-MAD choosing the steps (2 atoms): 11 s on 8 vCPUs (AMD EPYC).", "r²SCAN+rVV10 single point of a molecule in the DFT code, with a search for lower electronic states (2 atoms): 17 s on 8 vCPUs (AMD EPYC).", "r²SCAN+rVV10 search for saddles and their ends in the DFT code, with the learned potential PET-MAD choosing the steps (98 atoms): 17,885 s on 16 vCPUs (Intel Xeon).", "rev-vdW-DF2 single point, with a search for lower electronic states, 2 runs (96 to 98 atoms): 1,633 to 1,930 s each on 16 vCPUs (AMD EPYC 9755, Intel Xeon).", "RPBE single point, with a search for lower electronic states, 2 runs (96 to 98 atoms): 1,713 to 2,738 s each on 16 vCPUs (AMD EPYC 9755, Intel Xeon Platinum 8259CL).", "rev-vdW-DF2 single point of a molecule in the DFT code, with a search for lower electronic states (2 atoms): 9 s on 8 vCPUs (AMD EPYC).", "RPBE single point of a molecule in the DFT code, with a search for lower electronic states (2 atoms): 6 s on 8 vCPUs (AMD EPYC).", "rev-vdW-DF2 single points on 3 structures in the DFT code, with a search for lower electronic states (98 atoms): 4,988 s on 16 vCPUs (Intel Xeon).", "RPBE single points on 3 structures in the DFT code, with a search for lower electronic states (98 atoms): 3,790 s on 16 vCPUs (AMD EPYC).", "r²SCAN+rVV10 force constants by finite differences in the DFT code, 4 runs (96 to 98 atoms): 4,083 to 7,420 s each on 16 vCPUs (Intel Xeon, Intel Xeon 6975P-C).", "r²SCAN+rVV10 force constants by finite differences in the DFT code (2 atoms): 25 s on 8 vCPUs (AMD EPYC)."]}